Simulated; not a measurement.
{"formula": "La4ScSb5", "space_group": "I4/mmm", "property": "plasma frequency and Fermi velocity", "method": {"name": "r²SCAN+rVV10", "program": "The DFT code and BoltzTraP2 26.3.1", "known_error": "In our tests on 28 metals, its plasma frequencies missed the measured ones by 13% in the median and were mostly too high, most of all in the magnets Fe and FeSn, at 1.7 and 2.6 times the measured."}, "notes": ["The sums over the Fermi surface are at 300 K, without spin–orbit coupling. The plasma frequency is Drude's, unscreened. All electrons are taken to have one mean free path λ, which isn't calculated. Correlations that make electrons heavier are left out."], "caution": "Some of these results are doubtful; see the notes after them.", "structure": {"cell": {"a": 4.555, "c": 31.933}, "sites": [["La", "4e", 0, 0, 0.1979], ["La", "4e", 0, 0, 0.4023], ["Sc", "2a", 0, 0, 0], ["Sb", "2b", 0, 0, 0.5], ["Sb", "4e", 0, 0, 0.0938], ["Sb", "4e", 0, 0, 0.3002]], "relaxed_in": "r²SCAN+rVV10", "starting_structure": "a calculated one from the Alexandria database"}, "values": {"plasma_frequency_eV": 1.24, "rms_fermi_velocity_1e5_m_per_s": 4.4, "resistivity_times_mean_free_path_1e-16_ohm_m2": 148, "lowest_plasma_frequency_eV": 1.18, "highest_plasma_frequency_eV": 1.35, "resistivity_times_mean_free_path_along_best_axis_1e-16_ohm_m2": 132, "resistivity_times_mean_free_path_along_worst_axis_1e-16_ohm_m2": 157}, "ground_state": {"method": "r²SCAN+rVV10", "program": "dft", "energy_above_hull_meV_per_atom": 62, "magnetic_order": "none"}, "notes_on_the_results": {"notes": ["The plasma frequency is 1.18 eV in the ab plane and 1.35 along c, with a root mean square of 1.24. On their own k-mesh, these sums have 0.10 states per eV and atom at the Fermi level.", "The resistivity times λ is 157 × 10⁻¹⁶ Ω m² in the ab plane and 132 along c, with a harmonic mean of 148.", "A check of the slopes at some points suggests that the interpolation makes the plasma frequency about 3% too low.", "In this method it has few carriers, whose number rests on a slight overlap of the bands, so these figures are only rough."]}, "run_times": {"this_property": ["r²SCAN+rVV10 single point with band energies, 18 runs (10 atoms, 144 k-points): from 11 s (bands at 30 k-points) to 2.8 min (bands at 1,702 k-points) on 16 vCPUs (AMD EPYC), summing to 19 min.", "BoltzTraP2, band interpolation and Boltzmann transport, 6 runs (10 atoms, 10 bands): from 4 s (72 irreducible k-points) to 1.7 min (2,990 irreducible k-points) on 4 vCPUs (AMD EPYC), summing to 2.2 min.", "BoltzTraP2, band interpolation and Boltzmann transport (10 atoms, 10 bands, 8,514 irreducible k-points): 6.4 min on 32 vCPUs (AMD EPYC).", "Together these used 8.6 vCPU-hours."]}}